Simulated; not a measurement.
{"formula": "SrCuGa2Al", "space_group": "I-4m2", "property": "optical response and colour of a metal", "method": {"name": "r²SCAN", "program": "dft", "known_error": "In our tests on 21 metals, its reflectance near 633 nm missed the measured one by 4 percentage points in the median, but by 19 to 28 in copper, TiN and AuAl₂, and in an earlier test by 38 in VN."}, "notes": ["The spectrum is that of independent particles, without local fields or spin–orbit coupling. The free electrons' damping isn't calculated, but taken as 0.1 eV. The transitions between bands are smeared by 0.1 eV, and their lifetimes, which would smooth peaks and dips, are left out.", "A reflectance is a flat surface's at normal incidence, and the colour is that of its mirror reflection in daylight. They and ε are means over polarisations. The film is free-standing and has that mean ε, and the sunlight is AM1.5G. The sphere is far smaller than the wavelength, and a value for a range is a mean over photon energy. The dip is the lowest clear local minimum from 390 to 750 nm, and its place is only rough.", "r²SCAN puts the filled d bands of Cu too high, so any transitions from them begin too low, in a true metal by some tenths of an eV.", "The lowest plasmon is taken as the first energy at which ε₁ rises through zero with an ε₂ under 2, or under 5 if that zero is sharp. The strongest peak of energy loss can lie far higher. Over 8 eV ε₁ often grazes zero, so the plasmon can be many eV wide, and another zero could have counted. Its energy hasn't been tested against measurement."], "structure": {"cell": {"a": 4.255, "c": 10.892}, "sites": [["Sr", "2a", 0, 0, 0], ["Cu", "2c", 0, 0.5, 0.25], ["Ga", "4e", 0, 0, 0.3807], ["Al", "2d", 0, 0.5, 0.75]], "relaxed_in": "r²SCAN", "starting_structure": "a calculated one from the Alexandria database"}, "values": {"unscreened_plasma_energy_of_free_electrons_eV": 5.44, "least_unscreened_plasma_energy_over_polarisations_eV": 5.29, "polarisation_of_plasmon_and_onset": "none, as they are those of the mean ε", "lowest_plasmon_eV": 13.18, "interband_onset_eV": null, "reflectance_percent": {"450 nm": 54, "550 nm": 52, "633 nm": 45, "650 nm": 44}, "permittivity_at_633_nm": {"ε1": 6.3, "ε2": 16}, "dip_in_reflectance": {"wavelength_nm": 740, "reflectance_percent": 40}, "interband_ε2": {"0.5 eV": 42, "0.75 eV": 28, "1 eV": 16, "1.25 eV": 11, "1.5 eV": 9.8, "2 eV": 16, "3 eV": 13, "5 eV": 6.2}, "colour_CIELAB": {"L*": 77, "a*": -5, "b*": -3, "C*": 6}, "sunlight_absorbed_by_an_opaque_piece_percent": 43, "daylight_through_a_10_nm_film_percent": 22, "width_of_hyperbolic_range_eV": 0.0, "absorption_of_a_small_sphere_in_water_um2_per_um3": {"400 to 700 nm": 15, "700 to 1350 nm": 9.1}, "mean_interband_ε2_from_800_to_2500_nm": 20}, "ground_state": {"method": "r²SCAN", "program": "dft", "energy_above_hull_meV_per_atom": 75, "magnetic_order": "none"}, "notes_on_the_results": {"notes": ["The free electrons' plasma energy is 5.44 eV (5.3 across c and 5.7 along c). The mean ε₁ first rises through zero at 1.55 eV, but with an ε₂ of 11 that is too damped to count as a plasmon. The lowest zero that is sharp, or has little loss, is the plasmon at 13.18 eV.", "Up to 8 eV, the mean ε₂ of the transitions between bands has local peaks of 43 at 0.6 eV and 22 at 2.4 eV. It is already over 1 at 0.3 eV, the lowest energy that is looked at, so no onset is given. A clear window, in which it stays under 1 just above the plasmon, is looked for only where the plasmon lies under 5 eV.", "Between 0.5 and 5 eV, a small sphere of it in water absorbs with its most prominent peak at 1.56 eV, where its cross-section for each volume is 14 μm² per μm³ and ε is −3.4 + 8.2i for the polarisation that absorbs most. By 5 eV that cross-section has risen further, to 85. The sphere's plasmon needs ε₁ near −3.5 and a small ε₂.", "From 3.10 eV to 3.45 eV, ε₁ is negative for one polarisation and positive for another, and that is the widest of several such stretches. But to count as hyperbolic it has to be larger in size than ε₂ in both, and no such range is 0.05 eV wide. Within that stretch it comes nearest at 3.24 eV, where ε is −2.7 + 13i across c and 1.3 + 12i along c."]}, "run_times": {"this_property": ["r²SCAN single point with independent-particle optics (5 atoms, 576 k-points, 64 bands, k·p interpolation between the k-points): 26 s on 4 vCPUs (AMD EPYC)."]}}